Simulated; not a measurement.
{"formula": "La5Si3", "space_group": "I4/mcm", "property": "surface energy and work function", "of": {"face": "(1 0 1)", "terminations": ["La, with La at 0.22 Å and Si at 0.78 Å beneath it as cut", "La, with Si at 0.55 Å and La at 0.99 Å beneath it as cut"]}, "method": {"name": "r²SCAN on a slab", "program": "dft", "known_error": "In our r²SCAN tests on four faces of Fe and Ni, work functions were 0.25 to 1.0 eV too low, and Fe's mean surface energy matched measurement; other magnets' are untested."}, "notes": ["Those differ slightly, which adds to the error of any difference between the runs, and can by itself fail a check.", "The slab was started in the crystal's magnetic order, and no other was tried at the face.", "The surface stress is rough: in our test on one face of a metal, it went from 0.8 to 1.9 N/m with the mesh and the thickness.", "The moments are sizes, for each element's outermost atoms, however deep those lie. Each is within a sphere whose radius is about 0.4 of its atom's shortest bond, so a change in that bond at the face changes the value by that alone.", "The cut breaks 18.5 La–La (3.31 to 4.08 Å), 16.9 La–Si (3.16 to 3.51 Å) and 1.5 Si–Si (2.53 Å) bonds per nm², for the two new faces together.", "The slab's two sides differ, so its energy and stress are their means, and any pair of numbers is in the order of the terminations.", "The slab is bare and stoichiometric. A learned potential (PET-OMat) chose its cut and starting positions, from which r²SCAN relaxed it, with its middle held. A reconstruction may have been missed, and no other thickness was tried.", "The remaining notes are on the crystal's structure and ground state.", "r²SCAN can give a metal moments that are too large, or that the real one lacks, and can choose the wrong order."], "caution": "The crystal's structure or ground state is in some doubt; see the notes after the results.", "structure": {"cell": {"a": 8.035, "c": 14.037}, "sites": [["La", "4c", 0, 0, 0], ["La", "16l", 0.1789, 0.6789, 0.1471], ["Si", "4a", 0, 0, 0.25], ["Si", "8h", 0.3887, 0.8887, 0]], "relaxed_in": "r²SCAN", "starting_structure": "a measured one from the Crystallography Open Database", "slab": {"atoms": 32, "thickness_A": 13.9, "surface_cell": {"a": 8.03, "b": 9.03, "gamma": 116.4}}}, "values": {"mean_surface_energy_J_per_m2": 0.92, "work_function_eV": [2.57, 2.46], "mean_tensile_surface_stress_averaged_over_directions_N_per_m": 0.6, "outer_atoms_move_out_from_slab_middle_A": [{"La": -0.39}, {"La": -0.22}], "moment_within_spheres_of_topmost_atoms_μB": [{"La": 0.16}, {"La": 0.05}], "their_moment_within_spheres_in_the_crystal_μB": [{"La": 0.35}, {"La": 0.05}]}, "ground_state": {"method": "r²SCAN", "program": "dft", "energy_above_hull_meV_per_atom": 0, "magnetic_order": "ferromagnetic"}, "notes_on_the_results": {"notes": ["Another cut of this face gives 0.9 J/m².", "The remaining notes are on the crystal's structure and ground state.", "Learned potentials relaxed some other structures of this formula and put them higher, and DFT didn't calculate them, so one may still be lower."]}, "run_times": {"this_property": ["The learned potential PET-OMat, first guess at the structure, which DFT may not use (16 atoms): 8 s on 4 vCPUs (AMD EPYC).", "The learned potential PET-OMat, screening and relaxations of candidate slabs, 3 runs (at most 96 atoms): from 82 s (1 face) to 4.5 min (14 faces) on 16 vCPUs, summing to 7.4 min.", "r²SCAN relaxation in a fixed cell, 8 runs (spin-polarised, cell with vacuum): from 1.9 min (32 atoms, 25 k-points, 5 steps) to 11 min (64 atoms, 12 k-points, 7 steps) on 16 vCPUs (AMD EPYC), summing to 42 min.", "r²SCAN single point, 7 runs: from 39 s (16 atoms, 490 k-points) to 7.3 min (32 atoms, 42 k-points, spin-polarised, cell with vacuum) on 16 vCPUs (AMD EPYC), summing to 23 min.", "r²SCAN single point (64 atoms, 24 k-points, spin-polarised, cell with vacuum): 6.5 min on 32 vCPUs (AMD EPYC).", "r²SCAN single point, 3 runs (spin-polarised): from 30 min (48 atoms, 30 k-points, cell with vacuum) to 48 min (32 atoms, 240 k-points) on 16 vCPUs (AMD EPYC), summing to 2.1 h.", "r²SCAN single point (48 atoms, 30 k-points, spin-polarised, cell with vacuum): 88 min on 32 vCPUs (Intel Xeon).", "r²SCAN relaxation in a fixed cell, 2 runs (48 atoms, 16 k-points, spin-polarised, cell with vacuum): 80 min (8 steps) and 84 min (9 steps) on 16 vCPUs (AMD EPYC).", "r²SCAN relaxation in a fixed cell (48 atoms, 16 k-points, spin-polarised, cell with vacuum, 5 steps): 2.2 h on 32 vCPUs (AMD EPYC).", "r²SCAN relaxation in a fixed cell, with its SCF unconverged (48 atoms, 16 k-points, spin-polarised, cell with vacuum): 45 min on 16 vCPUs (AMD EPYC).", "r²SCAN single point, with its SCF unconverged (48 atoms, 30 k-points, spin-polarised, cell with vacuum): 92 min on 16 vCPUs (AMD EPYC).", "Together these used 254 vCPU-hours.", "These runs were for 6 cuts of its faces together."]}}